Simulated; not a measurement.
{"formula": "La3MgPd2", "space_group": "P4/mmm", "property": "plasma frequency and Fermi velocity", "method": {"name": "r²SCAN", "program": "The DFT code and BoltzTraP2 26.3.1", "known_error": "In our tests on 28 metals, its plasma frequencies missed the measured ones by 13% in the median and were mostly too high, most of all in the magnets Fe and FeSn, at 1.7 and 2.6 times the measured."}, "notes": ["BoltzTraP2 interpolated the bands from 315 irreducible k-points. The sums over the Fermi surface are at 300 K, without spin–orbit coupling. The plasma frequency is Drude's, unscreened. All electrons are taken to have one mean free path λ, which isn't calculated. Correlations that make electrons heavier are left out."], "structure": {"cell": {"a": 3.726, "c": 11.706}, "sites": [["La", "1a", 0, 0, 0], ["La", "2g", 0, 0, 0.3025], ["Mg", "1d", 0.5, 0.5, 0.5], ["Pd", "2h", 0.5, 0.5, 0.1598]], "relaxed_in": "r²SCAN", "starting_structure": "a calculated one from the Alexandria database"}, "values": {"plasma_frequency_eV": 3.92, "rms_fermi_velocity_1e5_m_per_s": 4.35, "resistivity_times_mean_free_path_1e-16_ohm_m2": 14.7, "lowest_plasma_frequency_eV": 3.58, "highest_plasma_frequency_eV": 4.08, "resistivity_times_mean_free_path_along_best_axis_1e-16_ohm_m2": 13.7, "resistivity_times_mean_free_path_along_worst_axis_1e-16_ohm_m2": 17.4}, "ground_state": {"method": "r²SCAN", "program": "dft", "energy_above_hull_meV_per_atom": 90, "magnetic_order": "none"}, "notes_on_the_results": {"notes": ["The plasma frequency is 4.08 eV in the ab plane and 3.58 along c, with a root mean square of 3.92. On their own k-mesh, these sums have 0.84 states per eV and atom at the Fermi level.", "The resistivity times λ is 13.7 × 10⁻¹⁶ Ω m² in the ab plane and 17.4 along c, with a harmonic mean of 14.7."]}, "run_times": {"this_property": ["r²SCAN single point with band energies, 2 runs (6 atoms, 288 k-points): 15 s (bands at 60 k-points) and 20 s (bands at 140 k-points) on 4 vCPUs (Intel Xeon).", "r²SCAN single point with band energies, 3 runs (6 atoms, 288 k-points): from 10 s (bands at 315 k-points) to 16 s (bands at 320 k-points) on 16 vCPUs (AMD EPYC), summing to 38 s.", "BoltzTraP2, band interpolation and Boltzmann transport, 3 runs (6 atoms, 6 bands): from 4 s (60 irreducible k-points) to 6 s (315 irreducible k-points) on 4 vCPUs (Intel Xeon), summing to 14 s.", "Together these used 13 vCPU-minutes."]}}